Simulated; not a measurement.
{"reaction": "[Ce(C₃H₂O₄)₂(H₂O)₄]⁻ + C₃H₂O₄²⁻ ⇌ [Ce(C₃H₂O₄)₃(H₂O)₂]³⁻ + 2 H₂O", "what": "Binding of C₃H₂O₄²⁻, to give Ce(III) with 3 × malonate, at a net charge of −3", "ligand": {"name": "malonate", "as_a_neutral_molecule": "C₃H₄O₄", "SMILES_without_its_movable_protons,_and_with_its_donors_numbered": "[O-:1]C(=[O:2])CC([O-:3])=[O:4]"}, "about": "An equilibrium in water at 25 °C and infinite dilution, of the sort that decides what wet etches, cleans and polishes dissolve and keep in solution. A complex here has one central atom, and is given in its lowest form found, with whatever number of bound waters that has. Ions and ligands are crossed to fill series, so many of these species would really precipitate, polymerise or react further, or form too slowly to be seen, and none of that is considered.", "series": ["Binding of C₃H₂O₄²⁻, to give M(III) with 3 × malonate, at a net charge of −3", "Binding of L, with a charge of −2, to give Ce(III) with 3 × L, at a net charge of −3", "Binding of C₃H₂O₄²⁻, to give Ce(III) with n × malonate, at a net charge of +3 − 2n"], "method": {"solvent": "There are two models of the water, both inside a continuum. The fuller one gives each solute 12 explicit outer waters, beyond any that are bound to its centre. The other has no outer waters. The continuum has no hydrogen bonds, and hydrates small or highly charged ions too weakly, so without outer waters a reaction that neutralises charge is often too favourable by many powers of ten.", "structures": "The learned potential OrbMol-v2, with a cheap continuum and corrections from DFT, searched the number of bound waters, the donors, the protons' places, the shape and the conformation. The lowest forms were then relaxed in B3LYP-D4 by PySCF, in C-PCM water with SMD's radii, with def2-SVP on H to F, def2-TZVP on heavier atoms (less the main groups' f functions), and diffuse functions on N, chalcogens and halogens. They were ranked by their free energy in ωB97M-V, the main method, less 8 kJ/mol for each bound water, which is our estimate of its gain from outer waters. The lowest was given outer waters, as were any close second and any likely form with one or two more bound waters, which may last only among outer ones. The lowest of those was then taken, by that method and the potential's vibrations, or by DFT's own where those were in doubt. It's used in every method. The model with no outer waters uses the form from which that cluster was begun, which needn't be its own lowest. Except under its clusters, a species is described below as it is with no outer waters.", "outer_waters": "The learned potential searched about 250 arrangements of the outer waters on that form, and B3LYP-D4 relaxed the whole of the likeliest cluster in which the solute keeps its protons and ligands. Its vibrations are from one-sided differences of DFT's forces, less the potential's estimate of their anharmonic error. A solute X has the chemical potential of X(H₂O)₁₂, less that of (H₂O)₁₂ at a twelfth of the liquid's concentration. One minimum so stands for the liquid's many arrangements. Bound waters may come off as it relaxes, which leaves more than 12 outer ones, and those further ones are subtracted at water's own chemical potential. The solute's conformation isn't searched again among the waters, so it may keep an inner hydrogen bond that they would really open. A free ligand, or an ion with only water's ligands, usually has the mean of two or three independent searches. Any CCSD(T) value with outer waters is ωB97M-V's, plus what CCSD(T) changes in the reaction without them, in which each proton is for this counted as H₃O⁺ less H₂O. There is none if a species has another form among the waters.", "free_energies": "All methods share the terms for nuclear motion: a rigid rotor with B3LYP-D4's unscaled harmonic vibrations, from differences of its forces, with Grimme's free-rotor entropy for modes under about 100 cm⁻¹. Small imaginary wavenumbers, which waters' nearly free turns often give, count as real. The terms include the spin's multiplicity and the symmetry number, which for a complex and its clusters is that of its donors on the nearest ideal polyhedron, halved if it's chiral and its ligand isn't. A linear complex has the whole molecule's, if that is larger. Other forms, conformers and orbital degeneracy aren't counted. Solutes are at 1 mol/L, and water is the pure liquid.", "stand_ins": "So it searched again, with a closed-shell element standing in for the centre, for the forms and outer waters of [Ce(C₃H₂O₄)₂(H₂O)₄]⁻, and for the forms and outer waters of [Ce(C₃H₂O₄)₃(H₂O)₂]³⁻. DFT relaxed both results with the real element, and the second was taken if it was clearly lower or a new form.", "energies": "Final energies are single points by PySCF, in the def2-TZVPD basis with density fitting, in SMD's continuum of water at 25 °C, with SMD18's radii for Br and I and at least 2 Å for each metal. Elements past Kr have def2's scalar-relativistic core potentials, and there is no other relativity, no spin–orbit coupling and no counterpoise correction. The second continuum is C-PCM, with 1.2 times the van der Waals radii (1.32 Å for H, and at least 2.4 Å for metals) and no surface tensions. The values in a vacuum are on the same structures. There most ions with two or more negative charges don't bind their last electrons, which only the basis holds in. Ce has def2-TZVP, with no diffuse functions. Open shells are unrestricted. Several fillings of the centre's open shell were tried where its levels lie close. ", "water": "With outer waters, a water molecule's chemical potential is the step from (H₂O)₁₂ to (H₂O)₁₃, by the means of about 16 searches of each. Without them, it's that of one molecule in the continuum, at 55.34 mol/L.", "properties": "Charges, spins and Wiberg's bond orders are of ωB97M-V's orbitals in SMD, in intrinsic atomic orbitals that are built on the free atoms' Hartree–Fock orbitals. The frontier levels are that calculation's too, where the lowest empty one is often a diffuse state, and the dipole is about the centre of mass.", "tests": "Of 464 species that were searched again with twice the starts, 13 came out over 14 kJ/mol lower with outer waters, which is 2.5 powers of ten in a constant, and 13 as much higher. The largest fall was 25 kJ/mol. Of 925 searches of outer waters on ions that had several, 1 ended over 25 kJ/mol above their middle one, or the lower of two. Such a stray is left out, but wouldn't be noticed in a complex with a ligand, which nearly always has only one. In 189 reactions with no outer waters, ωB97M-V/def2-QZVPPD was 2.9 kJ/mol from the main method on average (4.2% of their free energies' mean size). In 189 reactions with no outer waters, ωB97M-V by Psi4 was 0.9 kJ/mol from the main method on average (1.3% of their free energies' mean size).", "runs": "The runs below include those on rival forms, whose warnings needn't apply to the forms that are used."}, "results": [{"model": "with 12 outer waters", "equation": "[Ce(C₃H₂O₄)₂(H₂O)₄]⁻ + C₃H₂O₄²⁻ ⇌ [Ce(C₃H₂O₄)₃(H₂O)₂]³⁻ + 2 H₂O", "known_error": "Against 553 binding constants that were measured, or follow from measured constants, ωB97M-V's values with 12 outer waters were 2.5 powers of ten off on average (50% of their mean size), with a mean error of +1.8. The other methods' average misses were: PBE0-D3(BJ) 3.3, r²SCAN-D4 2.9, CCSD(T) 2.5 (on 131). Between like-charged cases that differ only in the ion or the ligand, the 2741 changes were off by 67% of their measured mean size, and 92% of the 1754 of a power of ten or more had the right sign. Within one oxidation state, the 2708 changes were off by 67% of their measured mean size, and 92% of the 1736 of a power of ten or more had the right sign. The check of ωB97M-V, whose marks were 2 powers of ten, 50% and 85%, was missed. For the 172 with a ligand that we class, like this one, as binding by two donors, the mean error was +2.3, with a standard deviation of 1.8. For the 3 with this case's charges, the mean error was +1.6. For the 12 with this ion, the mean error was +1.8, with a standard deviation of 2.0. For the 6 with this ligand, the mean error was +1.2, with a standard deviation of 2.1.", "scatter": "Independent searches of one solute's outer waters scatter by about 6 kJ/mol, which here is a standard deviation of about 1.5 in the value.", "log₁₀ K of binding": {"ωB97M-V": -1.7, "PBE0-D3(BJ)": -0.8, "r²SCAN-D4": -1.3}, "agreement": "The 3 methods agree in sign, and span 0.9, or 53% of ωB97M-V's value. They share the structures and the model of the water, whose errors aren't in that spread."}, {"model": "with no outer waters", "equation": "[Ce(C₃H₂O₄)₂(H₂O)₄]⁻ + C₃H₂O₄²⁻ ⇌ [Ce(C₃H₂O₄)₃(H₂O)₂]³⁻ + 2 H₂O", "known_error": "Against 553 binding constants that were measured, or follow from measured constants, ωB97M-V's values with no outer waters were 9.3 powers of ten off on average (185% of their mean size), with a mean error of +9.3. The other methods' average misses were: PBE0-D3(BJ) 10.0, r²SCAN-D4 10.1, LC-ωPBE-D3(BJ) 10.4, CCSD(T) 9.1 (on 188). Between like-charged cases that differ only in the ion or the ligand, the 2741 changes were off by 121% of their measured mean size, and 93% of the 1754 of a power of ten or more had the right sign. Within one oxidation state, the 2708 changes were off by 120% of their measured mean size, and 93% of the 1736 of a power of ten or more had the right sign. The check of ωB97M-V, whose marks were 2 powers of ten, 50% and 85%, was missed. For the 172 with a ligand that we class, like this one, as binding by two donors, the mean error was +9.8, with a standard deviation of 4.6. For the 3 with this case's charges, the mean error was +9.1. For the 12 with this ion, the mean error was +8.8, with a standard deviation of 4.4. For the 6 with this ligand, the mean error was +11.8, with a standard deviation of 3.9.", "log₁₀ K of binding": {"ωB97M-V": 6.1, "PBE0-D3(BJ)": 6.1, "r²SCAN-D4": 6.1, "LC-ωPBE-D3(BJ)": 6.3}, "agreement": "The 4 methods agree in sign, and span 0.2, or 3% of ωB97M-V's value. They share the structures and the model of the water, whose errors aren't in that spread.", "in_another_continuum": {"ωB97M-V in C-PCM": 11.5}}], "free_energy's_parts_kJ_per_mol": {"ωB97M-V energy in a vacuum": 35.8, "ωB97M-V SMD solvation": -73.7, "B3LYP-D4 nuclear motion, with spin and symmetry": 3.2, "total with no outer waters": -34.7, "ωB97M-V change to the model with outer waters": 44.3, "total with 12 outer waters": 9.5}, "species": [{"species": "[Ce(C₃H₂O₄)₂(H₂O)₄]⁻", "spin": "doublet", "spins_tried": ["doublet"], "ωB97M-V_⟨S²⟩": 0.75, "coordination_number": 8, "shape": "square antiprismatic", "bonds_to_the_centre": [{"donor": "carboxyl O of C₃H₂O₄", "B3LYP-D4_lengths_Å": [2.419, 2.428, 2.432, 2.471], "ωB97M-V_bond_orders": [0.45, 0.45, 0.45, 0.4]}, {"donor": "H₂O", "B3LYP-D4_lengths_Å": [2.624, 2.626, 2.677, 2.737], "ωB97M-V_bond_orders": [0.27, 0.27, 0.24, 0.21]}], "ωB97M-V_charges_e": {"Ce": 1.39, "C₃H₂O₄, on average": -1.46, "H₂O, on average": 0.13}, "ωB97M-V_spin_on_the_centre": 1.0, "most_positive_proton": {"on": "O", "ωB97M-V_charge_e": 0.426, "B3LYP-D4_bond_length_Å": 0.971}, "ωB97M-V_levels_eV": {"highest filled": -8.351, "lowest empty": 0.499}, "ωB97M-V_dipole_D": 25.69, "ωB97M-V_SMD_solvation_energy_kJ_per_mol": -482.4, "B3LYP-D4_zero_point_energy_kJ_per_mol": 526.2, "symmetry_number": 1.0, "searched": {"relaxations by the learned potential": 1064, "constitutions ranked by DFT": 126, "forms that DFT began to relax": 31}, "other_forms": [{"form": "[Ce(C₃H₂O₄)₂(H₂O)₃]⁻", "spin": "doublet", "shape": "pentagonal bipyramidal", "donors": {"carboxyl O of C₃H₂O₄": 4, "H₂O": 3}, "free_energy_above_it_with_no_outer_waters_kJ_per_mol": {"ωB97M-V": 4.6, "PBE0-D3(BJ)": -0.5, "r²SCAN-D4": 5.8, "LC-ωPBE-D3(BJ)": -1.2}}, {"form": "[Ce(C₃H₂O₄)₂(H₂O)₄]⁻", "spin": "doublet", "shape": "capped octahedral", "donors": {"carboxyl O of C₃H₂O₄": 3, "H₂O": 4}, "free_energy_above_it_with_no_outer_waters_kJ_per_mol": {"ωB97M-V": 18.1, "PBE0-D3(BJ)": 9.8, "r²SCAN-D4": 15.3, "LC-ωPBE-D3(BJ)": 13.7}}], "its_clusters_with_outer_waters": [{"hydrogen_bonds_given_to_the_outer_waters": 6, "hydrogen_bonds_taken_from_them": 12, "ωB97M-V_charge_on_them_e": -0.31, "B3LYP-D4_bonds_to_the_centre_Å": {"carboxyl O of C₃H₂O₄": [2.452, 2.468, 2.469, 2.502], "H₂O": [2.611, 2.617, 2.647, 2.662]}, "ωB97M-V_chemical_potential_less_that_with_no_outer_waters_kJ_per_mol": -29.1}]}, {"species": "C₃H₂O₄²⁻", "spin": "singlet", "ωB97M-V_most_negative_donor's_charge_e": -0.79, "ωB97M-V_levels_eV": {"highest filled": -9.178, "lowest empty": 1.145}, "ωB97M-V_dipole_D": 4.65, "ωB97M-V_SMD_solvation_energy_kJ_per_mol": -908.0, "B3LYP-D4_zero_point_energy_kJ_per_mol": 134.9, "symmetry_number": 1, "searched": {"relaxations by the learned potential": 176, "constitutions ranked by DFT": 1, "forms that DFT began to relax": 2}, "its_clusters_with_outer_waters": [{"hydrogen_bonds_given_to_the_outer_waters": 0, "hydrogen_bonds_taken_from_them": 9, "ωB97M-V_charge_on_them_e": -0.65, "ωB97M-V_chemical_potential_less_that_with_no_outer_waters_kJ_per_mol": -29.5}, {"hydrogen_bonds_given_to_the_outer_waters": 0, "hydrogen_bonds_taken_from_them": 9, "ωB97M-V_charge_on_them_e": -0.65, "ωB97M-V_chemical_potential_less_that_with_no_outer_waters_kJ_per_mol": -34.2}, {"hydrogen_bonds_given_to_the_outer_waters": 0, "hydrogen_bonds_taken_from_them": 9, "ωB97M-V_charge_on_them_e": -0.63, "ωB97M-V_chemical_potential_less_that_with_no_outer_waters_kJ_per_mol": -34.3}]}, {"species": "[Ce(C₃H₂O₄)₃(H₂O)₂]³⁻", "spin": "doublet", "spins_tried": ["doublet"], "ωB97M-V_⟨S²⟩": 0.75, "coordination_number": 8, "shape": "distorted square antiprismatic", "bonds_to_the_centre": [{"donor": "carboxyl O of C₃H₂O₄", "B3LYP-D4_lengths_Å": [2.44, 2.444, 2.449, 2.468, 2.613, 2.631], "ωB97M-V_bond_orders": [0.43, 0.43, 0.43, 0.4, 0.28, 0.27]}, {"donor": "H₂O", "B3LYP-D4_lengths_Å": [2.641, 2.661], "ωB97M-V_bond_orders": [0.27, 0.24]}], "ωB97M-V_charges_e": {"Ce": 1.34, "C₃H₂O₄, on average": -1.51, "H₂O, on average": 0.1}, "ωB97M-V_spin_on_the_centre": 1.01, "most_positive_proton": {"on": "O", "ωB97M-V_charge_e": 0.422, "B3LYP-D4_bond_length_Å": 0.97}, "ωB97M-V_levels_eV": {"highest filled": -8.124, "lowest empty": 0.678}, "ωB97M-V_dipole_D": 8.31, "ωB97M-V_SMD_solvation_energy_kJ_per_mol": -1402.5, "B3LYP-D4_zero_point_energy_kJ_per_mol": 543.9, "symmetry_number": 0.5, "searched": {"relaxations by the learned potential": 396, "constitutions ranked by DFT": 40, "forms that DFT began to relax": 18}, "other_forms": [{"form": "[Ce(C₃H₂O₄)₃(H₂O)]³⁻", "spin": "doublet", "shape": "capped trigonal prismatic", "donors": {"carboxyl O of C₃H₂O₄": 6, "H₂O": 1}, "free_energy_above_it_with_no_outer_waters_kJ_per_mol": {"ωB97M-V": 1.2, "PBE0-D3(BJ)": -5.2, "r²SCAN-D4": 2.0, "LC-ωPBE-D3(BJ)": -4.3}}, {"form": "[Ce(C₃H₂O₄)₃]³⁻", "spin": "doublet", "shape": "octahedral", "donors": {"carboxyl O of C₃H₂O₄": 6}, "free_energy_above_it_with_no_outer_waters_kJ_per_mol": {"ωB97M-V": 2.5, "PBE0-D3(BJ)": -9.8, "r²SCAN-D4": 2.0, "LC-ωPBE-D3(BJ)": -10.2}}], "B3LYP-D4_harmonic_wavenumbers_cm⁻¹": "96i 43i 7 17 17 21 30 33 44 46 62 76 76 85 92 99 103 111 122 129 139 156 162 174 181 185 194 210 244 247 260 266 325 338 393 396 415 440 449 454 496 564 566 591 609 659 660 700 702 709 812 817 820 861 925 951 954 959 961 962 975 975 985 1150 1154 1171 1266 1278 1282 1343 1348 1362 1407 1410 1410 1432 1440 1490 1534 1567 1569 1576 1578 1585 1596 1600 3058 3063 3071 3132 3156 3157 3200 3758 3801 3838", "B3LYP-D4_atoms_Å": "Ce 0.000 0.000 0.000; O 0.578 -0.352 2.543; C 1.696 -0.890 2.282; O 2.223 -0.776 1.132; C 2.372 -1.748 3.325; C 1.957 -3.234 3.245; O 2.442 -3.995 4.118; O 1.174 -3.607 2.322; H 2.128 -1.387 4.335; H 3.465 -1.706 3.201; O -0.771 2.095 0.984; C -1.912 2.647 1.145; O -2.080 3.728 1.748; C -3.130 1.948 0.536; C -3.308 0.483 0.952; O -2.326 -0.311 0.765; O -4.405 0.129 1.435; H -2.983 1.951 -0.558; H -4.039 2.513 0.768; O 1.381 1.611 -1.212; C 1.149 2.470 -2.129; O 2.043 3.110 -2.722; C -0.314 2.738 -2.498; C -1.099 1.492 -2.922; O -1.163 0.526 -2.090; O -1.653 1.483 -4.042; H -0.806 3.134 -1.594; H -0.364 3.496 -3.288; O -0.375 -2.584 0.400; O 1.283 -1.424 -1.846; H -1.277 -2.670 0.744; H 0.216 -2.922 1.129; H 1.058 -1.147 -2.749; H 0.993 -2.348 -1.788", "its_clusters_with_outer_waters": [{"hydrogen_bonds_given_to_the_outer_waters": 3, "hydrogen_bonds_taken_from_them": 13, "ωB97M-V_charge_on_them_e": -0.67, "B3LYP-D4_bonds_to_the_centre_Å": {"carboxyl O of C₃H₂O₄": [2.46, 2.462, 2.463, 2.53, 2.602, 2.628], "H₂O": [2.546, 2.63]}, "ωB97M-V_chemical_potential_less_that_with_no_outer_waters_kJ_per_mol": -35.5}], "the_first_cluster's_B3LYP-D4_atoms_Å": "Ce 0.000 0.000 0.000; O 1.388 0.537 2.135; C 2.345 -0.231 1.831; O 2.437 -0.725 0.664; C 3.365 -0.638 2.870; C 3.147 -2.079 3.350; O 4.133 -2.675 3.864; O 2.000 -2.595 3.226; H 3.301 0.019 3.750; H 4.377 -0.556 2.450; O -1.208 1.882 1.024; C -2.397 2.327 0.986; O -2.687 3.539 1.130; C -3.551 1.350 0.729; C -3.233 -0.104 1.038; O -2.348 -0.676 0.319; O -3.842 -0.682 1.970; H -3.783 1.429 -0.347; H -4.433 1.684 1.289; O 1.489 1.748 -0.888; C 1.548 2.611 -1.812; O 2.588 3.268 -2.080; C 0.286 2.899 -2.630; C -0.482 1.637 -2.991; O -1.075 1.024 -2.048; O -0.490 1.241 -4.185; H -0.360 3.520 -1.987; H 0.546 3.471 -3.526; O -0.036 -2.173 1.481; O 0.617 -1.614 -1.870; H -0.884 -2.425 1.929; H 0.679 -2.272 2.159; H 0.072 -1.656 -2.696; H 0.727 -2.533 -1.540; O 4.734 2.592 -0.503; H 3.962 2.841 -1.070; H 5.453 3.169 -0.800; O 6.616 -1.559 3.954; H 7.145 -2.206 4.443; H 5.706 -1.952 3.922; O 1.040 -3.951 -0.356; H 1.993 -3.693 -0.297; H 0.591 -3.370 0.302; O -3.105 -0.768 -2.464; H -2.433 -0.045 -2.415; H -3.097 -1.087 -1.544; O 3.642 -3.058 -0.113; H 3.327 -2.202 0.266; H 4.021 -3.571 0.635; O -2.369 -2.831 2.740; H -2.750 -3.639 2.366; H -2.972 -2.098 2.441; O 1.780 -5.207 2.284; H 1.461 -5.020 1.381; H 1.817 -4.317 2.706; O 3.029 3.939 -4.756; H 2.870 3.747 -3.805; H 2.396 3.351 -5.226; O 1.185 2.269 -6.067; H 0.577 1.901 -5.374; H 1.622 1.494 -6.451; O 4.547 -4.742 1.989; H 3.636 -5.107 2.052; H 4.561 -4.084 2.716; O -0.937 -1.512 -4.129; H -1.788 -1.526 -3.643; H -0.783 -0.545 -4.261; O -5.256 4.431 0.934; H -5.180 5.396 0.950; H -4.324 4.103 1.004"}], "run_times": ["a search by a learned potential (OrbMol-v2, with a cheap continuum), with single points by B3LYP-D4 in C-PCM water in PySCF (37 atoms): 2,861 s on 16 vCPUs (AMD EPYC).", "relaxation of the likeliest forms by B3LYP-D4 in C-PCM water, in PySCF, 6 runs (34 to 46 atoms): 3,671 to 12,631 s each on 32 vCPUs (AMD EPYC, Intel Xeon).", "a search by a learned potential (OrbMol-v2, with a cheap continuum), with single points and forces by B3LYP-D4 in C-PCM water in PySCF (40 atoms): 4,743 s on 16 vCPUs (AMD EPYC).", "a search by a learned potential, with no result as it passed its time limit, 3 runs: 5,404 s each on 16 vCPUs (AMD EPYC).", "a search by a learned potential (OrbMol-v2, with a cheap continuum), with single points and forces by B3LYP-D4 in C-PCM water in PySCF, 2 runs (40 to 46 atoms): 4,118 to 5,414 s each on 32 vCPUs (AMD EPYC).", "relaxation of the likeliest forms by B3LYP-D4 in C-PCM water, in PySCF, 2 runs (25 to 34 atoms): 1,218 to 2,562 s each on 16 vCPUs (AMD EPYC, Intel Xeon).", "a search by a learned potential (OrbMol-v2, with a cheap continuum and a closed-shell stand-in for the centre), with single points by B3LYP-D4 in C-PCM water in PySCF (37 atoms): 4,169 s on 16 vCPUs (AMD EPYC).", "a search by a learned potential (OrbMol-v2, with a cheap continuum and a closed-shell stand-in for the centre), with single points and forces by B3LYP-D4 in C-PCM water in PySCF (40 atoms): 3,844 s on 16 vCPUs (AMD EPYC).", "a search by a learned potential (OrbMol-v2, with a cheap continuum), with single points by B3LYP-D4 in C-PCM water in PySCF, 2 runs (3 to 9 atoms): 18 to 68 s each on 8 vCPUs (AMD EPYC).", "relaxation of the likeliest forms by B3LYP-D4 in C-PCM water, in PySCF, 2 runs (3 to 9 atoms): 17 to 71 s each on 4 vCPUs (AMD EPYC).", "vibrations by B3LYP-D4 in C-PCM water, in PySCF, 2 runs (3 to 9 atoms): 5 to 139 s each on 4 vCPUs (AMD EPYC).", "def2-TZVPD single points in PySCF, in four functionals in SMD water, and in ωB97M-V also in C-PCM and a vacuum, 3 runs (3 to 9 atoms): 11 to 154 s each on 4 vCPUs (AMD EPYC).", "def2-TZVPD single points in PySCF, in four functionals in SMD water, and in ωB97M-V also in C-PCM and a vacuum, 11 runs (28 to 40 atoms): 1,293 to 2,943 s each on 16 vCPUs (AMD EPYC, Intel Xeon).", "def2-TZVPD single points in PySCF, in four functionals in SMD water, and in ωB97M-V also in C-PCM and a vacuum, 3 runs (25 to 28 atoms): 1,553 to 2,228 s each on 8 vCPUs (AMD EPYC).", "vibrations by B3LYP-D4 in C-PCM water, in PySCF, 13 runs (28 to 34 atoms): 772 to 3,057 s each on 32 vCPUs (AMD EPYC, Intel Xeon).", "a search for forms with more bound waters by a learned potential (OrbMol-v2, with a cheap continuum), with single points by B3LYP-D4 in C-PCM water in PySCF, 2 runs (34 to 37 atoms): 405 to 959 s each on 16 vCPUs (AMD EPYC, Intel Xeon).", "a search of outer waters by a learned potential (OrbMol-v2, with a cheap continuum), 6 runs (45 to 70 atoms): 874 to 1,809 s each on 32 vCPUs (AMD EPYC, Intel Xeon).", "relaxation with outer waters by B3LYP-D4 in C-PCM water, in PySCF, 6 runs (67 to 70 atoms): 2,657 to 11,512 s each on 32 vCPUs (AMD EPYC, Intel Xeon).", "a search of outer waters by a learned potential (OrbMol-v2, with a cheap continuum), with a closed-shell stand-in for the centre, 3 runs (67 to 70 atoms): 1,457 to 2,900 s each on 32 vCPUs (AMD EPYC, Intel Xeon).", "def2-TZVPD single points in PySCF, in three functionals in SMD water, 3 runs (67 to 70 atoms): 2,008 to 2,306 s each on 60 vCPUs (Intel Xeon).", "vibrations with outer waters by B3LYP-D4 in C-PCM water, in PySCF, 24 runs (45 to 70 atoms): 1,426 to 6,865 s each on 32 vCPUs (AMD EPYC, Intel Xeon).", "relaxation with outer waters by B3LYP-D4 in C-PCM water, in PySCF, 3 runs (45 atoms): 764 to 1,092 s each on 16 vCPUs (AMD EPYC, Intel Xeon).", "def2-TZVPD single points in PySCF, in three functionals in SMD water, 3 runs (45 atoms): 601 to 664 s each on 16 vCPUs (AMD EPYC).", "a search by a learned potential (OrbMol-v2, with a cheap continuum and a closed-shell stand-in for the centre), with single points and forces by B3LYP-D4 in C-PCM water in PySCF (46 atoms): 4,169 s on 32 vCPUs (AMD EPYC).", "def2-TZVPD single points in PySCF, in four functionals in SMD water, and in ωB97M-V also in C-PCM and a vacuum, 2 runs (37 atoms): 1,636 to 2,495 s each on 32 vCPUs (AMD EPYC)."]}